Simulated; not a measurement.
{"formula": "Ba2Ag3P4", "space_group": "Ibam", "property": "optical response and colour of a metal", "method": {"name": "r²SCAN", "program": "dft", "known_error": "In our tests on 21 metals, its reflectance near 633 nm missed the measured one by 4 percentage points in the median, but by 19 to 28 in copper, TiN and AuAl₂, and in an earlier test by 38 in VN."}, "notes": ["The spectrum is that of independent particles, without local fields or spin–orbit coupling. The free electrons' damping isn't calculated, but taken as 0.1 eV. The transitions between bands are smeared by 0.1 eV, and their lifetimes, which would smooth peaks and dips, are left out.", "A reflectance is a flat surface's at normal incidence, and the colour is that of its mirror reflection in daylight. They and ε are means over polarisations. The film is free-standing and has that mean ε, and the sunlight is AM1.5G. The sphere is far smaller than the wavelength, and a value for a range is a mean over photon energy.", "r²SCAN puts the filled d bands of Ag too high, so any transitions from them begin too low, in a true metal by some tenths of an eV.", "The lowest plasmon is taken as the first energy at which ε₁ rises through zero with an ε₂ under 2, or under 5 if that zero is sharp. The strongest peak of energy loss can lie far higher."], "values": {"unscreened_plasma_energy_of_free_electrons_eV": 2.97, "least_unscreened_plasma_energy_over_polarisations_eV": 2.56, "polarisation_of_plasmon_and_onset": "along a", "lowest_plasmon_eV": 0.89, "interband_onset_eV": null, "width_of_clear_window_above_plasmon_eV": 0.0, "reflectance_percent": {"450 nm": 38, "550 nm": 34, "633 nm": 30, "650 nm": 29}, "permittivity_at_633_nm": {"ε1": 11, "ε2": 5.1}, "interband_ε2": {"0.5 eV": 8.9, "0.75 eV": 3.5, "1 eV": 2.6, "1.25 eV": 4.1, "1.5 eV": 4.6, "2 eV": 5.6, "3 eV": 9.1, "5 eV": 7.6}, "colour_CIELAB": {"L*": 65, "a*": -3, "b*": -4, "C*": 5}, "sunlight_absorbed_by_an_opaque_piece_percent": 66, "daylight_through_a_10_nm_film_percent": 41, "width_of_hyperbolic_range_eV": 0.0, "absorption_of_a_small_sphere_in_water_um2_per_um3": {"400 to 700 nm": 9.3, "700 to 1350 nm": 6.7}, "mean_interband_ε2_from_800_to_2500_nm": 4.1}, "structure": {"cell": {"a": 9.874, "b": 12.988, "c": 6.45}, "sites": [["Ba", "8j", 0.2038, 0.3897, 0], ["Ag", "4a", 0, 0, 0.25], ["Ag", "8g", 0, 0.2251, 0.25], ["P", "8j", 0.1321, 0.6455, 0], ["P", "8j", 0.1487, 0.1219, 0]], "relaxed_in": "r²SCAN", "starting_structure": "a guess, made by putting other elements into another crystal's structure, and relaxing or resizing it with learned potentials"}, "ground_state": {"method": "r²SCAN", "program": "dft", "energy_above_hull_meV_per_atom": 27, "magnetic_order": "none"}, "notes_on_the_results": {"notes": ["The free electrons' plasma energy is 2.97 eV (3.3 along a, 2.6 along b and 3.0 along c). The plasmon is given for light polarised along a, where the crystal conducts best. With the transitions between bands, the lowest plasmon lies at 0.89 eV, where that polarisation's ε₁ rises through zero and ε₂, with the free electrons' part, is 3.3. With such a loss a zero counts only if its width is under a fifth of its energy, and this one's width is 0.14 eV, which depends on the assumed damping. By axis, the lowest plasmons are: 0.89 eV along a, none under 8 eV (a zero at 0.95 eV is too damped) along b and none under 8 eV (a zero at 0.98 eV is too damped) along c.", "Up to 8 eV, the mean ε₂ of the transitions between bands has a local peak of 10 at 2.6 eV. For light polarised along a, the ε₂ of the transitions between bands is already over 1 at 0.3 eV, the lowest energy that is looked at, so no onset is given. It is over 1 at the plasmon, so no clear window, in which it would stay under 1, opens there.", "At 633 nm, by axis, ε is 16 + 8.6i along a, 7.8 + 3.6i along b and 7.9 + 3.2i along c. Depending on the polarisation, it reflects 40% along a, 25% along b and 25% along c, a contrast of 15 points.", "Between 0.5 and 5 eV, a small sphere of it in water absorbs with its most prominent peak at 0.85 eV, where its cross-section for each volume is 21 μm² per μm³ and ε is −3.9 + 3.8i for the polarisation that absorbs most. By 5 eV that cross-section has risen further, to 51. The sphere's plasmon needs ε₁ near −3.5 and a small ε₂.", "From 3.91 eV to 4.86 eV, ε₁ is negative for one polarisation and positive for another, and that is the widest of several such stretches. But to count as hyperbolic it has to be larger in size than ε₂ in both, and no such range is 0.05 eV wide. Within that stretch it comes nearest at 4.28 eV, where ε is −1.3 + 8.4i along a, 3.5 + 9.9i along b and 3.8 + 8.9i along c."]}, "run_times": {"this_property": ["r²SCAN single point with independent-particle optics (18 atoms, 192 k-points, 96-point k-mesh for the optics, 234 bands, k·p interpolation between the k-points): 64 s on 16 vCPUs (AMD EPYC)."]}}